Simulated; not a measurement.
{"formula": "Ba2GdNpO6", "space_group": "Fm-3m", "property": "magnetic ordering temperature, exchange couplings and magnons", "method": {"name": "r²SCAN+U (U = 1 eV on Np) fit to collinear orders' energies, with a classical Monte Carlo", "program": "The DFT code and UppASD 6.0.2", "known_error": "Our tests had too few crystals with such spins to give its error."}, "notes": ["These values belong to the calculated collinear order, which may well not be the real one, and another order would have others.", "The couplings are from the energies of collinear orders, with the relaxed crystal held. 11 runs were made, in cells of up to 20 atoms. The k-meshes have 32 to 64 points. The order's distortion, which is averaged out of the structure, is left out of these runs too. It lowers the calculated order, so the model can understate that order's stability and its ordering temperature.", "The Curie–Weiss temperature is much rougher than an ordering temperature, and can have the wrong sign where couplings compete.", "The model leaves out the spins' dipolar energy, which matters where they order at a few kelvin.", "With a U the couplings and magnons may still be too strong. Classical spins order too low, which can hide that in the temperature.", "The remaining notes are on the crystal's structure and ground state.", "The ground state's moments on neptunium are the spins alone, without the orbital moments that spin–orbit coupling brings. The real moments on neptunium, and their order, may be quite different, or they may vanish.", "With spin–orbit coupling a gap in r²SCAN+U is usually too narrow, so it needn't be nearer the real one than the gap without.", "r²SCAN+U can choose the wrong magnetic order, or give one to a crystal that really has none."], "caution": "The crystal's structure or ground state is in some doubt; see the notes after the results.", "values": {"curie_temperature_K": null}, "structure": {"cell": {"a": 8.784}, "sites": [["Ba", "8c", 0.25, 0.25, 0.25], ["Gd", "4a", 0, 0, 0], ["Np", "4b", 0.5, 0.5, 0.5], ["O", "24e", 0.2571, 0, 0]], "relaxed_in": "r²SCAN+U (U = 1 eV on Np)", "starting_structure": "a guess, made by putting other elements into another crystal's structure, and relaxing or resizing it with learned potentials"}, "ground_state": {"method": "r²SCAN+U", "program": "dft", "energy_above_hull_meV_per_atom": 3, "magnetic_order": "ferromagnetic", "kind_of_order_is_decided_in_this_method": false}, "notes_on_the_results": {"notes": ["Because of the f moments of Np, none of the figures below is given as a value.", "They are fitted to E = −Σ J e·e over pairs of unit vectors, so a positive J favours parallel spins. There are 6 couplings, out to 8.8 Å, which take in those of longer bonds. Of the couplings, 1 is too small to tell from none, and taken as none. The fit misses the energies by 0.00 meV per spin, where those energies span 2.3 meV per spin. The spins are Gd 7.0 and Np 2.0 μB, by the orders' net moments. Spin–orbit coupling is left out, and the functional describes the f moments of Np badly, so what follows may be far from the truth.", "The chief couplings in meV, each with the first atom's number of such neighbours: Gd–Np +0.39 (6 at 4.39 Å), 0.00 (8 at 7.61 Å); Gd–Gd −0.04 (12 at 6.21 Å); Np–Np 0.00 (12 at 6.21 Å), −0.20 (6 at 8.78 Å).", "All of one atom's couplings add up to: Gd +1.84, Np +1.10 meV.", "Cooled in UppASD, the model ends in a spiral with a period of about 25 Å, 0.03 meV per spin below this order. That gain is 3.5% of the cooled state's energy. In that state the Gd–Np pairs at 4.39 Å that are parallel in this order have a mean cosine of +0.81, and the Np–Np pairs at 8.78 Å that are parallel in this order have a mean cosine of +0.31.", "In a classical Monte Carlo (UppASD) the cooled state orders at 1.4 K, against 5.9 K in mean field. That state isn't the collinear order that was calculated. The Curie–Weiss temperature is +2.7 K for these classical spins.", "With the same couplings, quantum spins that all had one S would have mean-field and Curie–Weiss temperatures (S + 1)/S times as large as these classical ones. But the model's moments differ in size, and if the real spins do too, no such factor holds.", "The remaining notes are on the crystal's structure and ground state.", "The magnetic order is undecided, since the lowest states are too close to rank with confidence.", "The gap depends on the order: in r²SCAN+U and on the same k-points, another state, with opposed spins and no net moment, has a gap that is 0.21 eV wider.", "An order of the f orbitals strains the crystal by up to 0.3% and shifts atoms by up to 0.04 Å, which is averaged out in the structure that is given."]}, "run_times": {"this_property": ["r²SCAN+U single point, 11 runs (spin-polarised): from 32 s (10 atoms, 4×4×4 k-mesh) to 2.5 min (20 atoms, 36 k-points) on 4 vCPUs (Intel Xeon), summing to 19 min.", "UppASD, classical Heisenberg Monte Carlo temperature scan with the model's ground state (2 spins and 29 couplings per cell, supercells of some thousands of spins): 41 s on 16 vCPUs (AMD EPYC).", "Together these used 86 vCPU-minutes."]}}